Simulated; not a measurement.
{"material": "P-6m2 MoP(10-10) on P-42₁c Pd₄Se(001)", "family": "joints between two conductors", "design": {"substrate": "Pd4Se", "film": "MoP", "fit": 1}, "method": "One abrupt interface between two stoichiometric slabs in vacuum, at 0 K, with the film strained to the substrate. Indices are on the axes of each space group's standard setting. Each crystal was relaxed beforehand in r²SCAN+rVV10 in VASP. The learned potential PET-MAD ranked its faces and endings, and with D3 chose the arrangement, and but for magnetic metals and some other magnets set the film's thinning and inner displacements and each slab's far face, which DFT holds as they are. r²SCAN+rVV10 in our DFT code (PAW, 480 eV, dipole correction) relaxed up to 6 Å on each side of the interface, and the same atoms of each slab alone, for up to three pairs of endings. The values are those of the pair with the highest work of separation less the cost of its two cuts, which is the potential's less what the bare slabs gain in DFT.", "check_against_measurements": {"summary": "The works were compared with published values for 30 pairs. The 6 pairs of solid elements, whose values rest on estimated surface energies, were 0.27 J/m² off (root mean square), but the 24 of a metal on a carbide, nitride or boride, mostly measured as liquid drops and then raised by 28% (the median by which the solid metals' calculated surface energies exceed their liquids' measured surface tensions), were 1.3 J/m² too high on average, and their differences hardly beat predicting none (1.15 against 1.26 J/m²). The work functions of 41 faces, nearly all of elements, were 0.31 eV off, and 0.11 eV too low on average. Works between other compounds, and the distance, are unchecked. About a fifth of the library was added after this comparison: most of its magnets, ordered alloys and semimetals, every crystal of over 24 atoms, and those with Pr, Nd or a noble gas.", "properties": {"work of separation": {"bar": "missed, with an error in a change of 1.18 J/m², against a bar of 0.45 and 1.44 for predicting no change", "least_change_taken_as_resolved": "1.45 J/m²"}, "contact potential": {"bar": "missed, with an error in a change of 0.41 eV, against a bar of 0.30 and 0.82 for predicting no change", "least_change_taken_as_resolved": "0.45 eV"}}}, "warnings": ["Nothing tests how far the two crystals would react in time, or whether this interface could be grown. Other faces, endings or oxygen contents can give very different values."], "substrate": {"formula": "Pd4Se", "space_group": "P-42_1c", "lattice_lengths_A": [5.255, 5.255, 5.677], "face": "(001)", "cells_in_the_ending": 1, "outer_planes_before_relaxing": "Pd₂, Pd₂ at 1.1 Å, Se at 2.0 Å, Pd₂ at 2.8 Å", "on_the_relaxed_bare_face": "each element's outermost atom lies at a depth of 0.0 Å for Pd and 1.7 Å for Se", "bare_work_function_eV": 4.77}, "film": {"formula": "MoP", "space_group": "P-6m2", "lattice_lengths_A": [3.229, 3.229, 3.18], "face": "(10-10)", "cells_in_the_ending": 1, "outer_planes_before_relaxing": "P, Mo at 0.9 Å, P at 2.8 Å", "on_the_relaxed_bare_face": "each element's outermost atom lies at a depth of 0.0 Å for P and 1.0 Å for Mo", "note": "The lattice lengths are the unstrained crystal's, and the bare levels the strained film's.", "bare_work_function_eV": 5.43}, "fit": "5 cells of MoP(10-10) on 2 of Pd₄Se(001), with [2-423] along [110], in 55.2 Å² and 100 atoms; the film is strained by +4.5% and +2.9% in the plane and −2.3% along its normal", "values": {"work_of_separation_J_per_m2": 3.78, "shortest_distance_across_A": 2.26, "contact_potential_eV": 0.66}, "standard_errors": {}, "definitions": {"work_of_separation_J_per_m2": "The energy to part the interface into two relaxed slabs, with the film still strained.", "shortest_distance_across_A": "The shortest distance between an atom of the substrate and one of the film.", "contact_potential_eV": "The film's work function less the substrate's, on the bare faces that join."}, "search": ["the learned potential PET-MAD, with D3's dispersion, relaxed 96 placings of 3 pairs of endings, and has a work of separation of 3.83 J/m² for this one", "Pd₄Se ends, before relaxing and in one cell of its face, in Pd₂, Pd₂ at 1.1 Å, Se at 2.0 Å, Pd₂ at 2.8 Å", "MoP ends, before relaxing and in one cell of its face, in P, Mo at 0.9 Å, P at 2.8 Å"], "other_endings": ["in the same DFT with Pd₄Se ending in Pd₂, Se at 0.9 Å, Pd₂ at 1.8 Å, Pd₂ at 2.8 Å, which ranks 0.93 J/m² behind: contact potential +0.55 eV and work of separation 2.97 J/m², with a bare work function of 4.88 eV for Pd₄Se and P–Pd nearest across (its joined cell's furthest atom, of Pd, moved 0.21 Å)"], "bonding": "shortest distance across 2.26 Å (P–Pd, the film's atom first); contacts within 1.17 times their covalent radii and 0.7 Å of both atoms' shortest: P–Pd 21.7 per nm² at 2.26–2.46 Å, Mo–Pd 10.9 per nm² at 2.84–2.95 Å", "structure": {"cell_A": [[5.255, 5.255, 0.0], [-5.255, 5.255, 0.0], [0.0, 0.0, 40.32]], "symbols": "Se Pd Pd Pd Pd Se Pd Pd Pd Pd Se Pd Pd Pd Pd Se Pd Pd Pd Pd Se Pd Pd Pd Pd Se Pd Pd Pd Pd Se Pd Pd Pd Pd Se Pd Pd Pd Pd Se Pd Pd Pd Pd Se Pd Pd Pd Pd Mo P Mo P Mo P Mo P Mo P Mo P Mo P Mo P Mo P Mo P Mo P Mo P Mo P Mo P Mo P Mo P Mo P Mo P Mo P Mo P Mo P Mo P Mo P Mo P Mo P", "substrate_atoms": 50, "positions_from_the_learned_potential_A": [[2.63, 2.63, 7.05], [-1.48, 5.99, 8.07], [1.49, 4.53, 8.07], [1.2, 1.9, 8.91], [-1.19, 8.62, 8.9], [-0.0, 0.0, 9.9], [1.96, 4.01, 10.79], [-1.96, 6.51, 10.78], [-0.68, 9.1, 11.83], [0.68, 1.41, 11.83], [2.63, 2.63, 12.71], [-1.41, 5.93, 13.59], [1.41, 4.58, 13.59], [1.22, 1.95, 14.67], [-1.22, 8.56, 14.67], [-5.25, 5.25, 15.51], [1.94, 4.07, 16.4], [-1.95, 6.43, 16.4], [-0.66, 9.16, 17.5], [0.64, 1.34, 17.51], [-2.63, 7.88, 18.21], [-1.42, 5.91, 19.45], [1.43, 4.57, 19.44], [1.29, 1.85, 20.21], [-1.25, 8.62, 20.2], [2.63, 7.88, 7.05], [3.78, 5.99, 8.07], [-3.76, 4.53, 8.07], [1.2, 7.15, 8.91], [-1.19, 3.37, 8.9], [-0.0, 5.26, 9.9], [-3.3, 4.01, 10.79], [3.3, 6.51, 10.78], [-0.68, 3.84, 11.83], [0.68, 6.67, 11.83], [2.63, 7.88, 12.71], [3.85, 5.93, 13.59], [-3.85, 4.58, 13.59], [1.22, 7.21, 14.67], [-1.22, 3.3, 14.67], [-0.0, 5.26, 15.51], [-3.32, 4.04, 16.43], [3.31, 6.46, 16.42], [-0.65, 3.89, 17.49], [0.65, 6.61, 17.5], [-2.61, 2.61, 18.28], [3.92, 5.95, 19.5], [-3.92, 4.53, 19.45], [1.12, 7.17, 20.19], [-1.08, 3.32, 20.19], [3.7, 4.72, 33.27], [0.54, 8.92, 32.7], [-5.23, 5.24, 30.79], [-3.13, 4.19, 29.91], [3.7, 4.72, 28.06], [0.55, 8.92, 27.16], [-5.23, 5.25, 25.34], [-3.12, 4.17, 24.44], [-3.7, 5.77, 22.7], [0.61, 8.99, 21.63], [0.54, 3.67, 33.27], [-2.61, 7.87, 32.7], [2.12, 4.19, 30.79], [-1.03, 8.39, 29.91], [0.55, 3.67, 28.06], [-2.6, 7.87, 27.16], [2.13, 4.2, 25.34], [-1.01, 8.39, 24.49], [3.74, 4.71, 22.69], [-2.6, 7.86, 21.92], [-2.61, 2.62, 33.27], [-0.51, 1.56, 32.7], [-1.03, 3.14, 30.79], [1.07, 2.09, 29.91], [-2.6, 2.62, 28.06], [-0.5, 1.57, 27.16], [-1.03, 3.15, 25.33], [1.06, 2.1, 24.49], [0.48, 3.62, 22.66], [-0.56, 1.5, 21.64], [-0.51, 6.82, 33.27], [1.6, 5.77, 32.7], [1.07, 7.35, 30.79], [3.18, 6.29, 29.91], [-0.5, 6.82, 28.06], [1.6, 5.77, 27.16], [1.08, 7.34, 25.33], [3.17, 6.32, 24.44], [-2.6, 2.62, 22.64], [1.64, 5.54, 21.63], [-3.66, 5.77, 33.27], [-1.56, 4.72, 32.7], [-2.08, 6.29, 30.79], [0.02, 5.24, 29.91], [-3.65, 5.77, 28.06], [-1.55, 4.72, 27.16], [-2.08, 6.29, 25.34], [0.02, 5.24, 24.44], [-0.43, 6.86, 22.66], [-1.6, 4.95, 21.63]], "relaxed_positions_A": [[2.63, 2.63, 7.05], [-1.48, 5.99, 8.07], [1.49, 4.53, 8.07], [1.2, 1.9, 8.91], [-1.19, 8.62, 8.9], [-0.0, 0.0, 9.9], [1.96, 4.01, 10.79], [-1.96, 6.51, 10.78], [-0.68, 9.1, 11.83], [0.68, 1.41, 11.83], [2.63, 2.63, 12.71], [-1.41, 5.93, 13.59], [1.41, 4.58, 13.59], [1.22, 1.95, 14.67], [-1.22, 8.56, 14.67], [-5.25, 5.25, 15.52], [1.94, 4.06, 16.4], [-1.94, 6.44, 16.4], [-0.64, 9.14, 17.5], [0.64, 1.36, 17.51], [-2.62, 7.88, 18.22], [-1.43, 5.88, 19.49], [1.45, 4.61, 19.49], [1.32, 1.86, 20.24], [-1.29, 8.62, 20.24], [2.63, 7.88, 7.05], [3.78, 5.99, 8.07], [-3.76, 4.53, 8.07], [1.2, 7.15, 8.91], [-1.19, 3.37, 8.9], [-0.0, 5.26, 9.9], [-3.3, 4.01, 10.79], [3.3, 6.51, 10.78], [-0.68, 3.84, 11.83], [0.68, 6.67, 11.83], [2.63, 7.88, 12.71], [3.85, 5.93, 13.59], [-3.85, 4.58, 13.59], [1.22, 7.21, 14.67], [-1.22, 3.3, 14.67], [0.0, 5.25, 15.52], [-3.3, 4.04, 16.42], [3.3, 6.46, 16.42], [-0.62, 3.9, 17.52], [0.63, 6.61, 17.52], [-2.62, 2.62, 18.3], [3.96, 5.96, 19.44], [-3.95, 4.53, 19.43], [1.12, 7.18, 20.24], [-1.08, 3.31, 20.24], [3.69, 4.72, 33.32], [0.54, 8.92, 32.75], [-5.24, 5.24, 30.84], [-3.14, 4.19, 29.96], [3.7, 4.72, 28.11], [0.54, 8.92, 27.21], [-5.24, 5.24, 25.37], [-3.13, 4.17, 24.48], [-3.72, 5.78, 22.73], [0.6, 9.0, 21.64], [0.54, 3.67, 33.32], [-2.61, 7.87, 32.75], [2.12, 4.19, 30.84], [-1.03, 8.39, 29.96], [0.54, 3.67, 28.11], [-2.61, 7.87, 27.21], [2.13, 4.2, 25.38], [-1.01, 8.38, 24.53], [3.76, 4.71, 22.73], [-2.61, 7.87, 21.99], [-2.61, 2.62, 33.32], [-0.51, 1.56, 32.75], [-1.03, 3.14, 30.84], [1.07, 2.09, 29.96], [-2.61, 2.62, 28.11], [-0.51, 1.57, 27.21], [-1.05, 3.14, 25.38], [1.05, 2.11, 24.53], [0.48, 3.63, 22.71], [-0.56, 1.49, 21.65], [-0.51, 6.82, 33.32], [1.59, 5.77, 32.75], [1.07, 7.34, 30.84], [3.17, 6.29, 29.96], [-0.51, 6.82, 28.11], [1.59, 5.77, 27.21], [1.08, 7.35, 25.37], [3.17, 6.32, 24.48], [-2.61, 2.62, 22.66], [1.64, 5.53, 21.68], [-3.67, 5.77, 33.32], [-1.56, 4.72, 32.75], [-2.09, 6.29, 30.84], [0.02, 5.24, 29.96], [-3.66, 5.77, 28.11], [-1.56, 4.72, 27.21], [-2.09, 6.29, 25.38], [0.02, 5.24, 24.48], [-0.44, 6.86, 22.71], [-1.61, 4.96, 21.68]], "largest_force_eV_per_A": 0.04}, "run_times": ["structure search with the learned potential PET-MAD and D3 (100 atoms): 287 s on 16 vCPUs (AMD EPYC).", "r²SCAN+rVV10 relaxation of a slab in our DFT code, 5 runs (50 to 100 atoms): 36 to 194 s each on 16 vCPUs (AMD EPYC).", "r²SCAN+rVV10 single point of a slab in our DFT code, 5 runs (50 to 100 atoms): 33 to 205 s each on 16 vCPUs (AMD EPYC, Intel Xeon)."]}